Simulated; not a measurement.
{"formula": "KAuHfTe3", "space_group": "P2_1/m", "property": "Bader charges", "method": {"name": "r²SCAN+rVV10, with Bader's analysis of the density", "program": "our DFT code", "known_error": "In our tests on over 100 crystals, our DFT code's and VASP's mean charges of an element differed by 0.01 e in the median, and by about 0.3 e at most, in perchlorates, where our DFT code's match a calculation with all the electrons."}, "notes": ["Sites are numbered by element in the order of the structure's list, and are given only where an element's atoms differ by 0.05 e or more.", "A Bader charge is not an oxidation state: in a salt it's usually smaller, and in an alloy it also counts how the atoms share the space.", "Our own script averages the atoms' charges, and gives any maximum of the density on a bond between two like atoms of a non-metal or metalloid to those atoms.", "The values leave out spin–orbit coupling.", "The remaining notes are on the crystal's structure and ground state.", "The ground state's two gaps alone don't show whether spin–orbit coupling has inverted the bands.", "Without spin–orbit coupling, a narrow gap in r²SCAN+rVV10 of a compound of Sb, Te, Hg or Tl can be too wide as well as too narrow."], "structure": {"cell": {"a": 8.615, "b": 4.152, "c": 10.675, "beta": 110.69}, "sites": [["K", "2e", 0.2424, 0.25, 0.2091], ["Au", "2e", 0.4182, 0.25, 0.8926], ["Hf", "2e", 0.7999, 0.25, 0.3268], ["Te", "2e", 0.4175, 0.25, 0.6385], ["Te", "2e", 0.7738, 0.25, 0.0563], ["Te", "2e", 0.9445, 0.25, 0.6253]], "relaxed_in": "r²SCAN+rVV10", "starting_structure": "a calculated one from the Open Quantum Materials Database"}, "values": {"mean_charges_e": {"K": 0.79, "Au": -0.36, "Hf": 1.86, "Te": -0.76}, "charges_of_unlike_sites_e": {"Te1": -0.73, "Te2": -0.52, "Te3": -1.04}, "mean_basin_volumes_Å3": {"K": 21.3, "Au": 24.0, "Hf": 14.7, "Te": 39.5}}, "ground_state": {"method": "r²SCAN+rVV10", "program": "our DFT code", "energy_above_hull_meV_per_atom": 0, "magnetic_order": "none"}, "run_times": {"this_property": ["Our DFT code, r²SCAN+rVV10 single point with Bader charges (12 atoms, 120 k-points): 23 s on 16 vCPUs (Intel Xeon)."]}}